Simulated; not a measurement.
{"formula": "PbB12H12", "space_group": "P31c", "property": "refractive index and optical absorption", "method": {"name": "r²SCAN with spin–orbit coupling, by independent particles, with the shift that would give HSE06's gap without the coupling, and without excitons, local fields or phonons", "program": "dft", "known_error": "In our tests it missed 15 measured gaps of compounds of Tl, Pb or Bi by 0.4 eV on average, mostly too low, and eight refractive indices were 4% too high."}, "notes": ["Each transition is smeared by 0.1 eV, which limits how well an onset is placed.", "The remaining notes are on the crystal's structure and ground state.", "The gap in r²SCAN is typically 20 to 30% too narrow, by our tests.", "With spin–orbit coupling a gap in r²SCAN is usually too narrow, so it needn't be nearer the real one than the gap without."], "values": {"refractive_index_at_long_wavelengths": 1.96, "electronic_permittivity": 3.85, "refractive_index_at_589_nm": 2.02, "refractive_index_at_589_nm_by_polarisation": {"across c": 2.02, "along c": 2.03}, "birefringence_at_long_wavelengths": 0.015, "birefringence_at_589_nm": 0.017, "abbe_number": 22, "onset_of_direct_absorption_at_1_per_μm_eV": 4.21, "onset_above_band_gap_eV": 0.19, "onset_of_direct_absorption_at_10_per_μm_eV": 4.3, "direct_absorption_at_589_nm_per_μm": 0, "efficiency_of_an_ideal_solar_cell_0.5_μm_thick_by_direct_absorption_percent": 0.0}, "structure": {"cell": {"a": 7.058, "c": 11.474}, "sites": [["Pb", "2b", "1/3", "2/3", -0.0087], ["B", "6c", 0.0721, 0.4754, 0.3353], ["B", "6c", 0.1402, 0.7367, 0.3915], ["B", "6c", 0.1719, 0.5468, 0.4796], ["B", "6c", 0.2144, 0.7103, 0.2468], ["H", "6c", 0.005, 0.7862, 0.4124], ["H", "6c", 0.0614, 0.4617, 0.5639], ["H", "6c", 0.1128, 0.452, 0.812], ["H", "6c", 0.1294, 0.7427, 0.1644]], "relaxed_in": "r²SCAN", "starting_structure": "a guess, made by putting other elements into another crystal's structure, and relaxing or resizing it with learned potentials"}, "ground_state": {"method": "r²SCAN", "program": "dft", "energy_above_hull_meV_per_atom": 0, "magnetic_order": "none"}, "notes_on_the_results": {"notes": ["Every transition is moved up by 0.61 eV, which without the coupling would make the least direct gap 5.13 eV, as in HSE06. The coupling narrows r²SCAN's least direct gap by 0.92 eV, to 3.59 eV, which the shift makes 4.21 eV. It narrows r²SCAN's band gap by 0.89 eV, and the same change turns the 4.91 eV in HSE06 into 4.02 eV.", "Up to 11 eV, the mean ε₂, smoothed by 0.1 eV, has peaks of 3.7 at 4.7 eV, 6.2 at 6.5 eV and 10 at 8.4 eV.", "Without the coupling, by the same functional and shift, absorption would reach 1 per μm at 5.21 eV, which is 0.30 eV above its band gap of 4.91 eV; the index at 589 nm would be 1.99; the Abbe number would be 27.3; a film's efficiency would be 0.0%."]}, "run_times": {"this_property": ["r²SCAN single point (50 atoms, 32 k-points): 23 s on 4 vCPUs (Intel Xeon).", "r²SCAN single point (50 atoms, 81 k-points): 14 s on 16 vCPUs (Intel Xeon).", "HSE06 single point with band energies (50 atoms, 12 k-points, bands at 5 k-points): 37 s on 16 vCPUs (AMD EPYC).", "r²SCAN+SOC single point with band energies (50 atoms, 32 k-points, with a search for the band edges over many further k-points): 15 s on 16 vCPUs (AMD EPYC).", "r²SCAN+SOC single point with independent-particle optics (50 atoms, 48 k-points, 1,296-point k-mesh for the optics, 366 bands): 9.4 min on 16 vCPUs (AMD EPYC).", "r²SCAN single point with independent-particle optics, 2 runs (50 atoms, 48 k-points, 183 bands): 36 s (k·p interpolation between the k-points) and 75 s (1,296-point k-mesh for the optics) on 16 vCPUs (AMD EPYC).", "Together these used 3.3 vCPU-hours."]}}